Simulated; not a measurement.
{"formula": "NaErO2", "space_group": "R-3m", "property": "electronic permittivity and Born charges", "method": {"name": "HSE06 perturbation theory, with the ions held, on the structure from r²SCAN", "program": "our DFT code", "known_error": "In our tests of HSE06 on 19 crystals without moments, the electronic permittivity was typically 2% from the measured one, and at worst 35% too low, but no tested crystal had 4f in the core."}, "notes": ["The indices and the reflectance, at normal incidence, hold well below the gap and above the vibrations, and the polarisability is by Clausius and Mossotti's relation. A single permittivity is a mean over directions, and the single index and the reflectance follow from the mean electronic permittivity. The principal indices are listed lowest first, and the birefringence is their spread.", "Tensors have x along a and y in the plane of a and b, and a Born tensor is that of the atom at its site's listed position, with a row for each direction of the field.", "The structure's stability wasn't tested in HSE06.", "The remaining notes are on the crystal's structure and ground state.", "A real form can lie above another if it is made at high pressure or temperature. DFT can also misrank two forms, as r²SCAN puts rutile above anatase, and hcp Co above bcc.", "Er is calculated as trivalent, with its 4f electrons held in the core, so their moment and levels are left out. Its PAW file is pslibrary's, regenerated with an added f projector that was set by agreement with VASP.", "The gap in r²SCAN is usually too narrow, but the 4f levels that are left out, above all Pr's and Tb's, can really lie inside a wide gap, and make the real one narrower still."], "caution": "The crystal's structure or ground state is in some doubt; see the notes after the results.", "structure": {"cell": {"a": 3.356, "c": 16.444}, "sites": [["Na", "3a", 0, 0, 0], ["Er", "3b", 0, 0, 0.5], ["O", "6c", 0, 0, 0.2371]], "relaxed_in": "r²SCAN", "starting_structure": "a measured one from the Crystallography Open Database"}, "values": {"electronic_permittivity": 3.21, "refractive_index": 1.79, "principal_refractive_indices": [1.672, 1.848, 1.848], "birefringence": 0.176, "reflectance_below_the_gap": 0.08, "electronic_polarisability_Å3_per_formula_unit": 5.41, "electronic_permittivity_tensor": [[3.41, 0, 0], [0, 3.41, 0], [0, 0, 2.8]], "born_charges_e": [{"site": "Na", "mean": 1.11, "tensor": [[0.99, 0, 0], [0, 0.99, 0], [0, 0, 1.34]]}, {"site": "Er", "mean": 3.47, "tensor": [[4.05, 0, 0], [0, 4.05, 0], [0, 0, 2.3]]}, {"site": "O", "mean": -2.29, "tensor": [[-2.52, 0, 0], [0, -2.52, 0], [0, 0, -1.82]]}]}, "ground_state": {"method": "r²SCAN", "program": "our DFT code", "energy_above_hull_meV_per_atom": 6, "magnetic_order_without_4f_moments": "none"}, "notes_on_the_results": {"notes": ["The field's first k-mesh was too coarse, so HSE06's response is from a finer one.", "The remaining notes are on the crystal's structure and ground state.", "The crystal lies 6 meV per atom above another structure of this formula, a measured one (COD 1533712) in space group C2/c."]}, "run_times": {"this_property": ["Our DFT code, HSE06 single point (4 atoms, 49 k-points): 9 s on 16 vCPUs (Intel Xeon).", "Our DFT code, HSE06 DFPT permittivity and Born charges with their ground state, 2 runs (4 atoms): 72 s (49 k-points) and 6.8 min (196 k-points, 256-point k-mesh for the field's response in a reduced basis, 784-point k-mesh for the sum of the electric susceptibility, 4×4×4 k-mesh for the exact exchange in that response) on 16 vCPUs (Intel Xeon).", "Together these used 2.2 vCPU-hours."]}}